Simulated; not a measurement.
{"formula": "Ba3H2As4O14", "space_group": "C2/c", "property": "orbital make-up of the electronic states", "method": {"name": "r²SCAN, with Löwdin's projections of the states", "program": "our DFT code", "known_error": "In our tests on 61 crystals, our DFT code and VASP agreed within 0.05 eV on a centre and 1 point on a share nine times in ten, but another choice of orbitals often changes a share by 10 to 60% of itself, and typically moves a centre by 0.1 eV, or by 0.3 for an early metal's d and 0.7 for a metal's p."}, "notes": ["Our DFT code projects the states on free atoms' orbitals, made orthogonal by Löwdin's method, and our own script averages over energy, so counts and shares are approximate.", "A shell's centre is the mean energy of the middle 80% of its filled states, over all its element's atoms, and its marks are the means around their 10% and 90% points. Its count includes its share of the bonds, so a formally empty shell has one too.", "What a shell has below the lowest energy that is counted, as in the 2s bands of N, O and F, is left out, so its count can be short.", "Energies are from the valence-band top, and states are counted down to −12 eV, or −17 for Ba 5p and As 4s. A shell may have gaps between its marks, so its centre is a mean and needn't be a level. Weight in a distant band can pull a mark far out, and the centre too.", "The shares of the highest filled and the lowest empty state are means over any states that are degenerate with them. Those within 0.3 eV can differ, since a flatter band nearby can outweigh that state.", "The empty d shell of Ba is projected on for the shares, and not for the counts.", "The d shell of Ba is wide enough to take in part of the neighbours' states, so its weight in the filled states can be too high.", "These states are calculated without spin–orbit coupling, which would split Ba 5p.", "The remaining notes are on the crystal's structure and ground state.", "The gap in r²SCAN is typically 20 to 30% too narrow, by our tests."], "caution": "Some of these results are doubtful; see the notes after them.", "structure": {"cell": {"a": 12.058, "b": 8.358, "c": 14.387, "beta": 106.61}, "sites": [["Ba", "4e", 0, 0.1131, 0.25], ["Ba", "8f", 0.2292, 0.4926, 0.4499], ["H", "8f", 0.2449, 0.2388, 0.774], ["As", "8f", 0.013, 0.2238, 0.5372], ["As", "8f", 0.1639, 0.4594, 0.6919], ["O", "8f", 0.034, 0.4107, 0.6078], ["O", "8f", 0.0637, 0.0757, 0.6155], ["O", "8f", 0.0936, 0.2396, 0.4605], ["O", "8f", 0.1288, 0.2429, 0.0099], ["O", "8f", 0.1472, 0.371, 0.2465], ["O", "8f", 0.1859, 0.3165, 0.7832], ["O", "8f", 0.2276, 0.051, 0.3565]], "relaxed_in": "r²SCAN", "starting_structure": "a calculated one from the Materials Project"}, "values": {"filled_shells": {"Ba 5p": {"electrons_per_atom": 5.9, "centre_eV": -9.72, "lower_mark_eV": -10.0, "upper_mark_eV": -8.4}, "H 1s": {"electrons_per_atom": 0.3, "centre_eV": -6.65, "lower_mark_eV": -9.2, "upper_mark_eV": -3.7}, "As 4s": {"electrons_per_atom": 0.5, "centre_eV": -8.05, "lower_mark_eV": -9.8, "upper_mark_eV": -5.6}, "As 4p": {"electrons_per_atom": 1.2, "centre_eV": -4.25, "lower_mark_eV": -7.2, "upper_mark_eV": -2.2}, "O 2p": {"electrons_per_atom": 5.0, "centre_eV": -2.04, "lower_mark_eV": -6.1, "upper_mark_eV": -0.3}}, "shares_within_0.3_eV_of_the_valence_band_top_percent": {"O 2p": 96, "Ba 5d": 2, "the rest": 2}, "shares_within_0.3_eV_of_the_conduction_band_bottom_percent": {"O 2p": 22, "As 4s": 20, "H 1s": 2, "As 4p": 2, "Ba 5d": 1, "the rest": 54}, "shares_of_the_highest_filled_state_percent": {"O 2p": 97, "Ba 5d": 1, "the rest": 2}, "shares_of_the_lowest_empty_state_percent": {"O 2p": 19, "As 4s": 18, "H 1s": 2, "As 4p": 1, "the rest": 59}}, "ground_state": {"method": "r²SCAN", "program": "our DFT code", "energy_above_hull_meV_per_atom": 9, "magnetic_order": "none"}, "notes_on_the_results": {"notes": ["The highest energy at which Ba 5p holds most of the states is −9.45 eV, and the next band begins 0.20 eV above that.", "The rest of the states lies in shells that aren't named, such as most elements' outer s, or in no orbital, as between the atoms. At the conduction-band bottom it is so large that the named shells are a poor description. Most metals' empty p shells aren't projected on, so their neighbours' counts and shares take in part of that weight."]}, "run_times": {"this_property": ["Our DFT code, r²SCAN single point with density of states, 2 runs (46 atoms, 48 k-points, 256-point k-mesh for the density of states): 2.6 to 2.8 min each on 16 vCPUs (AMD EPYC).", "Of these, the runs added for the analysis of the shells (methods run: r²SCAN) used 45 vCPU-minutes.", "Of these, the runs added for the analysis of the band edges (methods run: r²SCAN) used 42 vCPU-minutes.", "A calculation may also rest on runs that weren't added for it."]}}